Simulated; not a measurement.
{"formula": "SiTe", "space_group": "Cmc2_1", "property": "orbital make-up of the electronic states", "method": {"name": "r²SCAN+rVV10, with Löwdin's projections of the states", "program": "our DFT code", "known_error": "In our tests on 61 crystals, our DFT code and VASP agreed within 0.05 eV on a centre and 1 point on a share nine times in ten, but another choice of orbitals often changes a share by 10 to 60% of itself, and typically moves a centre by 0.1 eV, or by 0.3 for an early metal's d and 0.7 for a metal's p."}, "notes": ["Our DFT code projects the states on free atoms' orbitals, made orthogonal by Löwdin's method, and our own script averages over energy, so counts and shares are approximate.", "A shell's centre is the mean energy of the middle 80% of its filled states, over all its element's atoms, and its marks are the means around their 10% and 90% points. Its count includes its share of the bonds, so a formally empty shell has one too.", "Energies are from the valence-band top, and states are counted down to −17 eV. A shell may have gaps between its marks, so its centre is a mean and needn't be a level. Weight in a distant band can pull a mark far out, and the centre too.", "The shares of the highest filled and the lowest empty state are means over any states that are degenerate with them. Those within 0.3 eV can differ, since a flatter band nearby can outweigh that state.", "These states are calculated without spin–orbit coupling, which would split Te 5p.", "The remaining notes are on the crystal's structure and ground state.", "Without spin–orbit coupling, a narrow gap in r²SCAN+rVV10 of a compound of Sb, Te, Hg or Tl can be too wide as well as too narrow."], "caution": "Some of these results are doubtful; see the notes after them.", "values": {"filled_shells": {"Si 3p": {"electrons_per_atom": 2.6, "centre_eV": null, "lower_mark_eV": null, "upper_mark_eV": -2.0}, "Te 5s": {"electrons_per_atom": 1.8, "centre_eV": -11.22, "lower_mark_eV": -12.8, "upper_mark_eV": -5.8}, "Te 5p": {"electrons_per_atom": 4.2, "centre_eV": -2.79, "lower_mark_eV": -6.1, "upper_mark_eV": -0.7}}, "shares_within_0.3_eV_of_the_valence_band_top_percent": {"Te 5p": 75, "Si 3p": 17, "Te 5s": 1, "the rest": 7}, "shares_within_0.3_eV_of_the_conduction_band_bottom_percent": {"Te 5p": 23, "Si 3p": 16, "Te 5s": 2, "the rest": 59}, "shares_of_the_highest_filled_state_percent": {"Te 5p": 67, "Si 3p": 22, "Te 5s": 1, "the rest": 11}, "shares_of_the_lowest_empty_state_percent": {"Te 5p": 23, "Si 3p": 15, "Te 5s": 3, "the rest": 59}}, "structure": {"cell": {"a": 3.839, "b": 14.692, "c": 4.066}, "sites": [["Si", "4a", 0, 0.0414, 0], ["Te", "4a", 0, 0.3496, 0.3936]], "relaxed_in": "r²SCAN+rVV10", "starting_structure": "a calculated one from the Alexandria database"}, "ground_state": {"method": "r²SCAN+rVV10", "program": "our DFT code", "energy_above_hull_meV_per_atom": 58, "magnetic_order": "none"}, "notes_on_the_results": {"notes": ["Part of Si 3p lies far down, among the s bands, which pull its lower mark down to −10.7 eV, and can pull its centre too, which comes out at −4.70 eV, so neither is given as a value.", "The rest of the states lies in shells that aren't named, such as most elements' outer s, or in no orbital, as between the atoms. At the conduction-band bottom it is so large that the named shells are a poor description."]}, "run_times": {"this_property": ["Our DFT code, r²SCAN+rVV10 single point with density of states (4 atoms, 448 k-points, 3,150-point k-mesh for the density of states): 17 s on 16 vCPUs (AMD EPYC)."]}}